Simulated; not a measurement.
{"property": "capture of carriers at a defect's level", "host": "α-quartz SiO₂", "formula": "SiO2", "space_group": "P3_221", "defect": "Al on a site of Si next to As on a site of Si", "symbol": "Al_Si–As_Si", "level": "(+1/0)", "series": ["Capture at the levels of Al_Si–As_Si in α-quartz SiO₂", "Capture at the (+1/0) level of Al_Si in α-quartz SiO₂, alone and with a neighbouring defect", "Capture at the (+1/0) level of As_Si in α-quartz SiO₂, alone and with a neighbouring defect"], "method": "Every value is calculated by DFT, and not measured, in our plane-wave PAW DFT code. Each is under its method's name: the screened hybrid HSE06; DD-r²SCAN, which is r²SCAN with a share of 1/ε∞ = 0.417 of unscreened exact exchange; the middle-range hybrid HISS; or plain r²SCAN, whose gap is too narrow. The cell has 144 sites, on r²SCAN's lattice, with one mean-value k-point and smooth cutoffs centred on 510 eV (HSE06 and HISS) and 540 eV (DD-r²SCAN and r²SCAN). Each charge's start came from a search of many sites, shapes and spins in r²SCAN and HSE06, on an earlier build. HSE06 relaxed those starts. To find two states that a downhill path joins, one charge's structure is then given the other charge and relaxed. Each method relaxed both states at those spins, and followed each along the line through the minima, with closed shells kept unpolarised. Lower electronic states were searched for at both minima's structures, and not at the other points. The points take a looser SCF tolerance than the default, which moved a test's energy by under 0.2 meV. Where the carrier leaves its orbital on the defect, the difference of the two curves is extended as a straight line. Levels have Kumagai and Oba's correction (Phys. Rev. B 89, 195205), and count from that method's own band edges. The ions beyond the cell are added, as a second vibration that a point charge displaces, to the relaxation energies, Huang–Rhys factors, light, barriers and cross-sections. Cross-sections follow Alkauskas, Yan and Van de Walle (Phys. Rev. B 90, 075202), on each method's anharmonic curves. All take HSE06's electron–phonon coupling with the bands within 26 meV of the edge, uncorrected for the cell's charge, and a point charge's Sommerfeld factor at HSE06's harmonic mean mass. That analysis is by our own code. There is no spin–orbit coupling, dispersion term, vibrational entropy or narrowing of the gap by vibrations.", "lab_check": {"result": "This kind missed most of the marks that were set before it was compared with measurements. Only its levels passed. The figures are HSE06's, mostly for Si, Ge and GaN, and no gate oxide or silicon nitride was checked.", "levels": "Passed in HSE06 and DD-r²SCAN, and missed in the other two. 55 of 57 were found, and missed by 0.13 eV on average (10% of the gap), and by up to 0.67. DD-r²SCAN's missed by 0.13, HISS's by 0.18 and r²SCAN's by 0.28. Differences within a host missed by 0.14 eV, which is 90% of their mean size, though those over 0.2 eV had the right sign in 93% of pairs. The only three in oxides (Ga₂O₃ and ZnO) were all about 0.4 eV too shallow (34 to 71% of their depth). HSE06's gaps of GaN and AlN are 8% too narrow, and the other hybrids' 5 to 16% too wide. Oxides' gaps may be further off.", "relaxation_energies": "Missed. 20 were too large by 0.17 eV on average (53% of the measured mean), as an offset and not a factor, and the other hybrids' were larger still. In GaN about 0.07 eV of that comes from how the measured ones are defined. Changes within a host were good to 28%, and those over 0.1 eV had the right sign in 96% of pairs. Ten phonon energies were 37% too low, largely as they leave out the ions beyond the cell.", "light": "Missed. All 16 energies were too low, by 0.45 eV on average (17%; DD-r²SCAN's missed by 12% and HISS's by 11%) and by up to 1.3 in ZnO, though changes over 0.2 eV within a host all had the right sign. Ten widths in GaN were within 11% on average, but their order was unreliable.", "cross_sections": "Missed badly. 30 of 44 got a value. The 16 that release under three times their relaxation energy were off by a median factor of 10, and by up to 10⁵. The other 14 were off by a median factor of about 6,000, and by up to 10¹⁰ or more, nearly all too low, as were all 7 at attractive centres.", "barriers": "Missed. The cross-sections' own had a value for only 11, which missed by 0.02 eV on average, or as much as their size. Of the 16 classical barriers on the curves, 8 were under 0.1 eV, and the rest were 0.12 to 2.3 eV. So a high barrier or a small cross-section here doesn't show that the real capture is slow."}, "known_error": "A random sample, of 69 levels of 25 defects, was repeated in HSE06 in a cell about twice as large, at one k-point. In gaps over 2 eV the levels moved by 0.3% of the gap on average, the relaxation energies by 1.5% of their mean and the barriers by 5% of theirs. In narrower gaps those were 1.3%, 7% and 27%, the last mostly in a few cases. Cross-sections typically moved under twofold, but at worst by over 10⁵ (in Ge). By the later, fuller set of those repeats, about one in nine distances between the minima, and one in seven Huang–Rhys factors, moved by 10% or more. Searching 26 crossings in all coordinates changed their barriers by about 20% of their mean, and lowered 5 by over 0.1 eV. In a small cell, VASP's HSE06 repeated 172 sums of the two relaxation energies to 0.3% of their mean in the wider gaps, and to 0.5% in the narrower. In one more it ended in another electronic state, and was 55% higher. A barrier that rests on an extended curve is rough. Searching 61 defects again, with three times the random moves, found a lower state at 7 of their 183 stable charges (4%).", "definitions": "Q is the mass-weighted distance along the straight line from the higher charge's minimum (x = 0) to the lower's (x = 1). A charge's relaxation energy is its energy at the other's structure above its own minimum. Its phonon energy is from the cell's curvature along Q about that minimum, and its Huang–Rhys factor counts the phonons in its relaxation. A barrier on the curves is the least classical energy at which the two states meet, with the carrier at its band's edge. Tunnelling or a crossing off the line can make a real activation energy far lower, and a repulsive centre's field adds to it. Marcus's is (released − λ)²/4λ, for the mean relaxation energy λ, where the two are within twofold. A capture is inverted if it releases more than the final charge's relaxation energy. Light's energies are vertical ones, between the level and that band's edge. They're given where they lie in the gap and both charges keep the carrier on the defect, and don't show that it glows. A width is at half height, for a Gaussian. It takes one vibration along the line for all those in the cell, and so is narrower than they would give wherever soft and stiff ones both take part. A cross-section is for direct capture by many phonons alone, into one final structure, and is the coefficient over √(3kT/m), with the density-of-states mass. It leaves out capture through excited or hydrogen-like states, other vibrations, Auger capture and light, so a real one can be far larger. The carrier is taken to be in its band, though many oxides trap holes by themselves. A host's atom between the sites, with an empty site beside it, has sometimes just swung aside by about 1 Å, with its bonds whole. A small v is a vacancy.", "notes_with_values_in_HSE06_unless_they_name_another_method": ["Some of these results are doubtful; see the notes after them."], "band_gap_eV": {"HSE06": 7.82, "DD-r²SCAN": 10.58, "HISS": 8.97, "r²SCAN": 6.61}, "level_above_valence_band_eV": {"HSE06": 0.45, "DD-r²SCAN": 2.14, "HISS": 1.01, "r²SCAN": 0.01}, "distance_between_the_minima_u½Å": {"HSE06": 2.03, "DD-r²SCAN": 2.16, "HISS": 2.15, "r²SCAN": 1.26}, "longest_move_of_an_atom_Å": {"HSE06": 0.17, "DD-r²SCAN": 0.17, "HISS": 0.17, "r²SCAN": 0.1}, "part_of_each_relaxation_energy_from_ions_beyond_the_cell_eV": 0.33, "states": [{"charge": 1, "net_spin_μB": 1, "structure_in_HSE06": "One Al lies on a 4-fold site of Si, with 4 O at 1.68 to 1.82 Å. One As lies on a 4-fold site of Si, with 4 O at 1.64 to 1.67 Å. Those two atoms are 3.15 Å apart.", "relaxation_is_a_rough_one_from_an_extended_curve_in": "HSE06 and r²SCAN", "relaxation_energy_eV": {"HSE06": 0.8, "DD-r²SCAN": 1.48, "HISS": 1.21, "r²SCAN": 0.54}, "phonon_energy_meV": {"HSE06": 34, "DD-r²SCAN": 45, "HISS": 44, "r²SCAN": 33}, "Huang_Rhys_factor": {"HSE06": 17.0, "DD-r²SCAN": 28.0, "HISS": 23.0, "r²SCAN": 9.1}}, {"charge": 0, "net_spin_μB": 0, "structure_in_HSE06": "One Al lies on a 4-fold site of Si, with 4 O at 1.71 to 1.80 Å. One As lies on a 4-fold site of Si, with 4 O at 1.63 to 1.68 Å. Those two atoms are 3.16 Å apart.", "relaxation_energy_eV": {"HSE06": 1.3, "DD-r²SCAN": 1.81, "HISS": 1.76, "r²SCAN": 0.63}, "phonon_energy_meV": {"HSE06": 47, "DD-r²SCAN": 56, "HISS": 55, "r²SCAN": 40}, "Huang_Rhys_factor": {"HSE06": 23.0, "DD-r²SCAN": 29.0, "HISS": 28.0, "r²SCAN": 10.0}}], "electron_capture": {"reaction": "Al_Si–As_Si(+1) + e⁻ → Al_Si–As_Si(0)", "centre": "attractive", "energy_released_eV": {"HSE06": 7.38, "DD-r²SCAN": 8.44, "HISS": 7.97, "r²SCAN": 6.59}, "barrier_on_the_curves_eV": {"HSE06": "over 2.5", "DD-r²SCAN": "over 2.5", "HISS": "over 2.5", "r²SCAN": "over 2.5"}, "Marcus's_barrier_eV": {"HSE06": "over 2.5", "DD-r²SCAN": "over 2.5", "HISS": "over 2.5", "r²SCAN": "over 2.5"}, "emitted_light_eV": {"HSE06": 6.08, "DD-r²SCAN": 6.63, "HISS": 6.21, "r²SCAN": 5.96}, "its_width_at_0_K_eV": {"HSE06": 0.71, "DD-r²SCAN": 0.8, "HISS": 0.79, "r²SCAN": 0.55}, "absorbed_light_that_frees_the_carrier_eV": {"DD-r²SCAN": 9.93}, "doubts_on_the_cross_section": "In HSE06 the capture releases over three times its relaxation energy, where one vibration gives far too little, and other routes usually take over. An attractive centre often captures much faster through its hydrogen-like states.", "direct_multiphonon_cross_section_at_300_K_cm²": {"HSE06": "under 1e-24", "DD-r²SCAN": "under 1e-24", "HISS": "under 1e-24", "r²SCAN": "under 1e-24"}, "in_HSE06": {"coupling_eV_per_u½Å": 0.032, "coupling_taken_at": "Al_Si–As_Si(+1)", "Sommerfeld_factor_at_300_K": 25.0}}, "hole_capture": {"reaction": "Al_Si–As_Si(0) + h⁺ → Al_Si–As_Si(+1)", "centre": "neutral", "energy_released_eV": {"HSE06": 0.45, "DD-r²SCAN": 2.14, "HISS": 1.01, "r²SCAN": 0.01}, "barrier_rests_on_an_extended_curve_in": "HSE06, DD-r²SCAN, HISS and r²SCAN", "barrier_on_the_curves_eV": {"HSE06": 0.05, "DD-r²SCAN": "0.1 to 0.2, by where the extension begins", "HISS": 0.03}, "Marcus's_barrier_eV": {"HSE06": 0.09, "DD-r²SCAN": 0.04, "HISS": 0.04, "r²SCAN": 0.14}, "emitted_light_eV": {"DD-r²SCAN": 0.65}, "absorbed_light_that_frees_the_carrier_eV": {"HSE06": 1.74, "DD-r²SCAN": 3.95, "HISS": 2.77, "r²SCAN": 0.64}, "direct_multiphonon_cross_section_at_300_K_cm²": {"HSE06": 2.9e-15, "HISS": 4.5e-15, "r²SCAN": 4.4e-17}, "its_range_among_the_hybrids_in_decades": 0.2, "in_HSE06": {"coupling_eV_per_u½Å": 0.022, "coupling_taken_at": "Al_Si–As_Si(+1)", "Sommerfeld_factor_at_300_K": 1.0, "coefficient_at_300_K_cm³_per_s": 1.7e-08, "cross_section_cm²": {"150 K": 4e-15, "450 K": 2.5e-15}, "its_activation_energy_near_300_K_eV": -0.01}}, "agreement_between_methods": {"the_level_lies": {"in the gap's lower half": "HSE06, DD-r²SCAN, HISS and r²SCAN"}, "the_lower_barrier_on_the_curves_is": {"the hole's": "HSE06, HISS and r²SCAN"}, "the_electron's_capture_is": {"inverted": "HSE06, DD-r²SCAN, HISS and r²SCAN"}, "the_hole's_capture_is": {"not inverted": "HSE06, HISS and r²SCAN", "inverted": "DD-r²SCAN"}, "range_of_λ_among_the_hybrids_as_percent_of_its_mean": 43}, "atoms_in_HSE06": {"orbital_that_takes_the_carrier": "By Löwdin's projections at x = 0.5 and one k-point, which can make like atoms differ, it has 48% on O7 (mostly p), 15% on O6 (mostly p), 12% on O5 (mostly p) and 7% on O9 (mostly p), and 3% on the half of the atoms that is furthest from the defect.", "bonds_and_near_distances_that_change_most_Å_from_+1_to_0": ["O7–Al1 1.819 → 1.710", "Si1–O7 1.678 → 1.573", "O1–Al1 1.750 → 1.799", "Si1–O9 1.592 → 1.627", "Si1–O8 1.598 → 1.630", "Si1–O10 1.587 → 1.616"], "columns": "atom | place at x = 0, in Å from the defect's middle | move to x = 1, in Å | moments at x = 0 and 1, in μB | Bader charges likewise", "nearest_atoms": ["Al1 | 0.47 -1.21 -0.89 | 0.10 0.01 -0.09 | 0.01 0.00 | 2.59 2.59", "As1 | -0.47 1.21 0.89 | 0.01 -0.05 -0.03 | 0.00 0.00 | 3.06 3.05", "O1 | -0.51 0.14 -0.36 | -0.02 -0.05 -0.01 | 0.00 0.00 | -1.37 -1.34", "O2 | 1.07 1.46 1.48 | 0.00 -0.02 0.00 | 0.00 0.00 | -1.41 -1.42", "O3 | -1.00 2.69 0.32 | 0.01 -0.03 -0.01 | 0.00 0.00 | -1.41 -1.42", "O4 | -1.40 0.66 2.16 | 0.01 0.00 0.00 | 0.00 0.00 | -1.42 -1.43", "O5 | -0.49 -2.32 -1.71 | 0.01 -0.09 0.13 | 0.06 0.00 | -1.63 -1.68", "O6 | 1.55 -1.72 0.32 | -0.05 0.00 0.06 | 0.10 0.00 | -1.60 -1.68", "O7 | 1.60 -0.53 -2.13 | -0.07 0.01 -0.07 | 0.67 0.00 | -1.08 -1.68", "Si1 | 2.12 0.94 -2.77 | -0.07 -0.07 0.00 | 0.02 0.00 | 3.34 3.34", "O8 | 2.13 1.98 -1.56 | -0.04 0.01 -0.04 | 0.02 0.00 | -1.66 -1.68", "O9 | 1.01 1.27 -3.86 | 0.05 0.15 -0.07 | 0.07 0.00 | -1.62 -1.68", "O10 | 3.55 0.69 -3.40 | -0.02 0.02 0.01 | 0.01 0.00 | -1.67 -1.68"]}, "curves_in_HSE06": {"columns": "x | Q in u½Å | the cell's energy in eV above its own minimum, of Al_Si–As_Si(+1) | of Al_Si–As_Si(0). Brackets mark a point that the curve leaves out, as one charge's electrons are changing their state there or before it, and a dash one that wasn't obtained.", "points": ["-1.98 | -4.02 | 2.603 | 7.267", "-1.47 | -2.99 | 1.405 | 5.171", "-0.99 | -2.00 | 0.613 | 3.470", "-0.53 | -1.07 | 0.167 | 2.133", "0.00 | 0.00 | 0.000 | 0.965", "0.25 | 0.51 | 0.033 | 0.557", "0.50 | 1.01 | 0.122 | 0.254", "0.75 | 1.52 | 0.254 | 0.065", "1.00 | 2.03 | (0.420) | 0.000", "1.37 | 2.78 | (0.731) | 0.151", "1.73 | 3.51 | – | 0.613", "2.09 | 4.24 | – | 1.412", "2.46 | 4.99 | – | 2.611"]}, "host_crystal": {"primitive_cell_Å": ["4.9192 0.0000 0.0000", "-2.4596 4.2602 0.0000", "0.0000 0.0000 5.4160"], "supercell_matrix": [[-2, 1, 0], [-2, -3, 0], [2, 1, 2]], "nearest_image_Å": 13, "means_over_directions_in_r²SCAN": {"optical_permittivity": 2.4, "static_permittivity": 4.5, "mean_longitudinal_optical_phonon_meV": 124}, "masses_of_one_band_and_valley_in_HSE06": {"electron": {"density_of_states": 0.49, "harmonic_mean": 0.49}, "hole": {"density_of_states": 4.2, "harmonic_mean": 3.0}}}, "notes_on_the_results": {"notes_with_values_in_HSE06_unless_they_name_another_method": ["In DD-r²SCAN the range of the hole's barrier includes an extension from a point at which two orbitals seem to mix, which tends to be too high.", "In DD-r²SCAN and HISS the carrier changes its orbital on the defect between the minima. The curves keep to one orbital, so barriers beyond that change are less sure.", "A level that involves a strongly relaxed state can depend on the cell. "]}, "run_times": ["HSE06 relaxation and search for lower electronic states in our DFT code, 3 runs (144 atoms): 18 to 26 s each on one H100.", "HSE06 in our DFT code: both charges' relaxations, the points of both curves, and the searches for lower electronic states (144 atoms): 127 s on one H100.", "HSE06 relaxation of the perfect supercell, and band edges in the primitive cell, in our DFT code (144 atoms): 15 s on one H200.", "HSE06 electron–phonon couplings with the band edges in our DFT code (144 atoms): 119 s on one H100.", "DD-r²SCAN in our DFT code: both charges' relaxations, the points of both curves, and the searches for lower electronic states (144 atoms): 198 s on one H100.", "DD-r²SCAN relaxation of the perfect supercell, and band edges in the primitive cell, in our DFT code (144 atoms): 14 s on one H200.", "HISS in our DFT code: both charges' relaxations, the points of both curves, and the searches for lower electronic states (144 atoms): 219 s on one H100.", "HISS relaxation of the perfect supercell, and band edges in the primitive cell, in our DFT code (144 atoms): 24 s on one H200.", "r²SCAN in our DFT code: both charges' relaxations, the points of both curves, and the searches for lower electronic states (144 atoms): 586 s on 32 vCPUs (AMD EPYC 9755).", "r²SCAN relaxation of the perfect supercell, and band edges in the primitive cell, in our DFT code (144 atoms): 10 s on 32 vCPUs (AMD EPYC)."]}